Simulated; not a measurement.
{"formula": "BaRhTeO6", "space_group": "P312", "property": "effective masses", "method": {"name": "r²SCAN without spin–orbit coupling or phonons, as the bare bands' conductivity masses, averaged over each edge's carriers at 300 K", "program": "The DFT code and BoltzTraP2 26.3.1", "known_error": "We have no test on magnets or on bands as narrow as its electrons' and holes', whose masses depend strongly on the functional, and whose real carriers often hop as small polarons."}, "notes": ["A carrier's mass is the harmonic mean over directions.", "The distance to the next band is the least at one k-point, among the states within 0.1 eV of the edge.", "The masses are averaged over magnetic domains.", "Spin–orbit coupling on its heavy atoms can change the masses markedly.", "The moments are held in their order, which a real crystal may have lost at 300 K. Another order, even of nearly the same energy, can halve or double a heavy mass.", "Values are capped at 50 mₑ. A heavier mass is only rough, and the interpolation's noise can make it far too light.", "The magnetic cell is 4 times as large as the crystal's primitive cell. That folds the bands, so the next band can be the same one, brought from another wavevector.", "The remaining notes are on the crystal's structure and ground state.", "The magnetic orders were compared without spin–orbit coupling, which is strong on Rh, and can change which is lowest.", "r²SCAN can choose the wrong magnetic order, or give one to a crystal that really has none."], "caution": "Some of these results are doubtful; see the notes after them.", "values": {"electron_mass_mₑ": "over 50", "electron_masses_by_direction_mₑ": {"in the ab plane": "over 50", "along c": "over 50"}, "electron_density_of_states_mass_mₑ": 27, "effective_density_of_conduction_states_at_300_K_per_cm3": 3.5e+21, "distance_to_the_next_conduction_band_of_its_spin_eV": 0.0, "hole_mass_mₑ": 27, "hole_masses_by_direction_mₑ": {"in the ab plane": 33, "along c": 20}, "hole_density_of_states_mass_mₑ": 14, "effective_density_of_valence_states_at_300_K_per_cm3": 1.3e+21, "distance_to_the_next_valence_band_of_its_spin_eV": 0.0}, "structure": {"cell": {"a": 5.238, "c": 5.807}, "sites": [["Ba", "1a", 0, 0, 0], ["Rh", "1d", "1/3", "2/3", 0.5], ["Te", "1f", "2/3", "1/3", 0.5], ["O", "6l", 0.3844, 0.0073, 0.6891]], "relaxed_in": "r²SCAN", "starting_structure": "a calculated one from the Alexandria database"}, "ground_state": {"method": "r²SCAN", "program": "dft", "energy_above_hull_meV_per_atom": 7, "magnetic_order": "antiferromagnetic", "kind_of_order_is_decided_in_this_method": false}, "notes_on_the_results": {"notes": ["Electrons: 180 mₑ in the ab plane and 91 along c, with a harmonic mean of 140. Their density-of-states mass, with all bands and valleys, is 27.1 mₑ. At the edge's own wavevector, the next band of its spin lies 0.05 eV higher. Among the states within 0.1 eV of the edge, that vertical distance falls to zero.", "The gap of these bands, 0.63 eV, is well under HSE06's, 2.10, so their edges may be other states than the real ones, or have other shapes.", "A check of the slopes at some points suggests that the interpolation makes the electrons about 11% too heavy.", "The remaining notes are on the crystal's structure and ground state.", "The magnetic order is undecided, since the lowest states are too close to rank with confidence.", "The gap depends on the order: in r²SCAN and on the same k-points, another state, with a net moment of 1.0 μB per formula unit, has a gap that is 0.19 eV narrower.", "In its magnetic order, a distortion strains the crystal by up to 0.8% and shifts atoms by up to 0.07 Å, which is averaged out in the structure that is given.", "Without a U, the gap in r²SCAN of a compound with moments on an open d shell can be several times too narrow."]}, "run_times": {"this_property": ["r²SCAN single point with band energies, 4 runs (36 atoms, 75 k-points, spin-polarised): from 86 s (bands at 33 k-points) to 5.5 min (bands at 320 k-points) on 16 vCPUs (AMD EPYC), summing to 16 min.", "BoltzTraP2, band interpolation and Boltzmann transport (36 atoms, 16 bands, 129 irreducible k-points): 4 s on 4 vCPUs (Intel Xeon).", "Together these used 4.3 vCPU-hours."]}}